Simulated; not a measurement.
{"formula": "Zr2Cr4Zn3C3", "space_group": "C2/c", "property": "altermagnetism and spin splitting", "method": {"name": "r²SCAN", "program": "dft", "known_error": "Its classing of a given order agreed with a second analysis for all 137 antiferromagnets in our tests, so it is as sure as the calculated order and structure."}, "notes": ["The remaining notes are on the crystal's structure and ground state.", "r²SCAN puts the magnetic metals Cr, Fe and Co too low in energy beside many of their compounds, so one that has been made can seem unstable, most of all where that element is among its competing phases.", "r²SCAN can give a metal moments that are too large, or that the real one lacks, and can choose the wrong order."], "values": {"is_altermagnet": false, "largest_spin_moment_within_a_sphere_μB": 1.5, "best_other_order_less_best_altermagnet_meV_per_magnetic_atom": -46}, "structure": {"cell": {"a": 9.014, "b": 5.197, "c": 13.285, "beta": 103.27}, "sites": [["Zr", "8f", 0.0421, 0.08, 0.8878], ["Cr", "8f", 0.1089, 0.4082, 0.0754], ["Cr", "8f", 0.2287, 0.4206, 0.4245], ["Zn", "4e", 0, 0.4308, 0.25], ["Zn", "8f", 0.2439, 0.1591, 0.2516], ["C", "4c", 0.25, 0.25, 0], ["C", "8f", 0.0856, 0.2575, 0.5001]], "relaxed_in": "r²SCAN", "starting_structure": "a calculated one from the Open Quantum Materials Database"}, "ground_state": {"method": "r²SCAN", "program": "dft", "energy_above_hull_meV_per_atom": 34, "magnetic_order": "antiferromagnetic"}, "notes_on_the_results": {"notes": ["In the calculated order, spins are opposed in all of the Cr2–Cr2 pairs at 2.64 Å and in all of the Cr1–Cr1 pairs at 2.64 Å. An element's sites are numbered as they come in the structure. The real crystal's pattern can be another.", "It isn't an altermagnet, since an inversion takes one spin's atoms to the other's, which makes the two spins' bands the same at every k-point. Of the orders that were searched, the best altermagnet lies 46 meV per Cr higher. That compares the best order of each sort on the structure and k-points of the search's rougher runs, and so leaves out what each gains by relaxing."]}}